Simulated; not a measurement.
{"formula": "GdYP2", "space_group": "R-3m", "property": "magnetic ground state among collinear orders", "method": {"name": "r²SCAN", "program": "dft", "known_error": "On compounds whose moments are Gd's in our tests, it told rightly whether a magnet has a net moment or is an antiferromagnet in 74 of 88, and gave a net moment to 14 of the 68 antiferromagnets. Its competing phases and elements may have used any of our builds. Put on one zero, their energies agreed within 0.13 meV per atom in nine of ten, but about one magnetic run in fifty ended in another state."}, "notes": ["The moments are spins alone, and a site's is that within a sphere whose radius is about 0.4 of its atom's shortest bond.", "The polarisation is averaged over about 0.1 eV.", "r²SCAN can choose the wrong magnetic order in a metal."], "caution": "Some of these results are doubtful; see the notes after them.", "values": {"magnetic_order": "ferromagnetic", "kind_of_order_is_decided_in_this_method": false, "net_moment_μB_per_formula_unit": 7.0, "magnetisation_T": 0.87, "site_moments_μB": {"Gd": 7.01, "P": -0.06}, "spin_polarisation_at_fermi_level_percent": 48, "list_of_orders": [{"order": "parallel spins", "energy_meV_per_magnetic_atom": 0}, {"order": "spins opposed in none of the Gd–Gd pairs at 4.04 Å and half at 7.00 Å", "energy_meV_per_magnetic_atom": 1.5}, {"order": "spins opposed in 2/3 of the Gd–Gd pairs at 4.04 Å and 2/3 at 7.00 Å", "energy_meV_per_magnetic_atom": 2.9}, {"order": "spins opposed in 2/3 of the Gd–Gd pairs at 4.04 Å and half at 7.00 Å", "energy_meV_per_magnetic_atom": 3.6}]}, "structure": {"cell": {"a": 4.039, "c": 19.794}, "sites": [["Gd", "3a", 0, 0, 0], ["Y", "3b", 0, 0, 0.5], ["P", "6c", 0, 0, 0.2493]], "relaxed_in": "r²SCAN", "starting_structure": "a calculated one from the Alexandria database"}, "ground_state": {"method": "r²SCAN", "program": "dft", "energy_above_hull_meV_per_atom": 0}, "notes_on_the_results": {"notes": ["By their coarse meshes of k-points, the list's energies can be several meV off.", "The magnetic order is undecided, since the lowest states are too close to rank with confidence. One of them has opposed spins and no net moment, and the values are for another.", "This is the lowest state found from six collinear starts. The list's distances and energies, per Gd, are from rougher runs with fewer k-points, on the structure relaxed from parallel spins. With the full k-points, and relaxed only where that promised a gain, the best other state lies 1.8 meV per Gd higher. The list leaves out further states, from +4.8 up."]}}